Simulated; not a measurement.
{"fragment": "H2", "formula": "H2", "covered_by": "I*, 12 in the cell, or 8.6 a nm²", "face": "Al₃Ti(110)", "about": "Part of a network of reactions for the thermal atomic layer deposition of Al3Ti on itself. The slab was cut from the crystal at rev-vdW-DF2's lattice (a = 3.833, c = 8.610 Å), and is 8.1 Å thick, with its lowest 57% of atoms held and Al outermost. In rev-vdW-DF2 it had the lowest surface energy of 23 endings of 9 low-index faces that aren't polar, each in its smallest cell, at chemical potentials midway between those of the film's equilibria with its two neighbouring solids. In rev-vdW-DF2's tests of this slab with Cl, CO and an adatom, a finer k-mesh than the energies' moved an energy of adsorption by up to 0.03 eV (1.9%), a wider cell (where the site was the same) by 0.007 eV (0.5%), and more held layers by 0.07 eV (4.5%), where the percentages are of those energies' mean size.", "method": "Plane-wave PAW DFT in our DFT code. rev-vdW-DF2 made the structures and vibrations, from starts that learned potentials proposed, and r²SCAN+rVV10, optB88-vdW and RPBE are single points on those structures. optB88-vdW is close kin to rev-vdW-DF2, so their agreement shows little. RPBE has no dispersion, so it binds large fragments too weakly, to the slab and to each other. A star marks what is adsorbed. Energies are electronic, with no zero-point energy unless they say so. PET-MAD ran with D3 dispersion. The slab is Al66Ti18, with its lowest 48 atoms held, in a cell of 1.40 nm² by 27.5 Å, with a dipole correction. Its k-mesh is 2×2 shifted for structures and 3×3 shifted for energies, which are extrapolated from a Gaussian smearing of 0.2 eV. Each energy had a search for lower electronic states. rev-vdW-DF2's also tested for a magnet, and the other methods have spin only where it found one. In a bond or a structure the slab's atoms are marked (s) and the layer's (l), and z is from the slab's highest atom under the layer alone. Atoms count as bonded within 1.22 times the sum of their covalent radii plus 0.1 Å, and hollows of different stacking aren't told apart. Wavenumbers are with the slab held still, so by the reduced mass the stretch of a bond to one of its atoms is too low, by up to about half where that atom is much the lighter. The layer is held still too, so the stretch of a heavy atom's bond to one of its light atoms can be several times too low. The layer's copies are spectators, and whatever the equation names is added to them. Every structure has that same count, which stay whole on the slab but are arranged anew, and its energy is taken against the layer alone, as its own search arranged it, which needn't be the lowest way. What is added can squeeze the spectators into the rest of a small cell, which can cost more than on a wide face at this coverage. Only a metal atom that is added, bare or in a complex, may bond to spectators, and not if one of its ligands is their like. Any other bond to one counts as another species, and so as another step. Whether such a layer would form, or last at a process's temperature, isn't tested here.", "the_layer_alone_in_rev-vdW-DF2": {"copies_by_their_bonds": {"I to 2 Al and 1 Ti": 5, "I to 1 Al": 5, "I to 2 Al": 2}, "it_rebuilds_the_face": "It moves atoms of the slab by up to about 1.7 Å."}, "known_errors": ["Against 9 binding energies of H, O and small molecules on Ru, Rh and Ir, derived from measurements, the mean absolute error was 0.33 eV (29% of the mean size) in rev-vdW-DF2, 0.49 (43%) in r²SCAN+rVV10, 0.33 (29%) in optB88-vdW and 0.29 (25%) in RPBE. In rev-vdW-DF2, all of them were too strong. RPBE's error is mostly that of NH₃ and two alkanes, which it binds too weakly or not at all. In rev-vdW-DF2, 7 differences between them of over 0.2 eV (0.61 on average) were 25% off, and 100% had the right sign. So rev-vdW-DF2 missed our pass mark (0.2 eV and 25%, with differences under 50% off and 85% right in sign). Trends between faces are barely tested. No measured case had a halogen, a precursor or a large ligand, or was on Mo or a compound.", "That check is of clean faces. Among spectators only two values were checked, water's binding among O on Ru and CO's barrier to burning among O on Rh (with 0.44 of a layer, against the measured 0.5), and the mean absolute error was 0.18 eV (20% of the mean size) in rev-vdW-DF2, 0.33 (37%) in r²SCAN+rVV10, 0.18 (21%) in optB88-vdW and 0.27 (30%) in RPBE. These are too few for a pass.", "A lower arrangement may exist. A fragment that is no step's reactant has seldom had such a start.", "Of 161 random states and tops on covered faces, a search twice as long from another seed found one lower by over 0.1 eV for 29 (18%), by 1.12 eV at most, and only a higher one for 25. It found one for 1 of the 2 that had none.", "In 14 random cases with no spin in the narrower cells, VASP's r²SCAN+rVV10 gave the saddles' heights over their two ends within 0.008 eV of this program's on average (1.0% of their mean size), and 0.04 eV at worst."], "search": "The learned potential PET-MAD relaxed 112 starts, and then 64 changes to the lowest. The starts brought the free molecule down onto the layer or into a hole in it, or took its poses from the clean face, so a lower form may lie behind a barrier. Some were set aside, as it left the surface (13 starts); two spectators came within bonding distance (11 starts); a spectator rose out of contact with the slab (3 starts); one of the slab's atoms left its site (3 starts); it broke up (1 start). Another learned potential relaxed the lowest again. DFT relaxed 6 of the proposed structures.", "reaction": "H2(g) → H2*", "its_energy_eV": {"covered": {"rev-vdW-DF2": -0.07, "r²SCAN+rVV10": -0.06, "optB88-vdW": -0.09, "RPBE": 0.02, "range": "0.11 eV, of values near zero (0.03 eV without RPBE)", "signs": "too near zero to tell"}, "clean": {"rev-vdW-DF2": -0.05, "r²SCAN+rVV10": -0.05, "optB88-vdW": -0.06, "RPBE": 0.01}}, "rise_from_the_clean_face_eV": {"rev-vdW-DF2": -0.01, "r²SCAN+rVV10": -0.02, "optB88-vdW": -0.02, "RPBE": 0.01, "range": "0.03 eV, of values near zero (0.01 eV without RPBE)", "signs": "too near zero to tell"}, "in_rev-vdW-DF2": {"bonded": "it lies clear of the slab", "bonded_on_the_clean_face": "no bond to the slab", "bonds_to_the_slab_Å": "none, and the nearest contact is 4.85 Å", "own_bonds_Å": {"H1–H2": 0.75}, "bader_charge_e": -0.01, "bader_charges_e": {"H1": -0.01, "H2": -0.0}, "work_function_eV": {"the_layer_alone": 5.14, "with_it": 5.14}, "wavenumbers_cm-1": "76 93 141 155 203 4270", "to_the_nearest_spectators_Å": ["H1–I(l) 3.62", "H2–I(l) 3.69", "H1–I(l) 3.73"], "structure_Å": "H1 0.00 0.00 3.94; H2 0.10 -0.74 4.04; I(l) 0.20 -0.67 0.39; I(l) 1.01 -3.92 2.41; I(l) -1.77 2.39 1.69"}, "notes_on_the_results": {"doubts": ["H2*, with the layer, moves an atom of the slab by about 1.79 Å, so it doesn't simply lie on the face as that was cut."]}, "run_times": ["a search for a fragment's layers with the learned potential PET-MAD (102 atoms): 2,331 s on 16 vCPUs (AMD EPYC).", "anneals by molecular dynamics, and relaxations with a learned potential, and not DFT (96 atoms): 116 s on one shared H100.", "relaxations with a learned potential, and not DFT, 2 runs (96 to 98 atoms): 2 to 3 s each on one shared H100.", "rev-vdW-DF2 relaxation of a slab in our DFT code, 11 runs (96 to 98 atoms): 67 to 274 s each on 16 vCPUs (AMD EPYC, Intel Xeon).", "rev-vdW-DF2 single point on a slab in our DFT code, with a search for lower electronic states, 6 runs (96 to 98 atoms): 28 to 365 s each on 16 vCPUs (AMD EPYC, Intel Xeon).", "a search for a fragment's poses with the learned potential PET-MAD (86 atoms): 191 s on 16 vCPUs (Intel Xeon).", "a search for a fragment's poses among spectators with the learned potential PET-MAD (98 atoms): 619 s on 16 vCPUs (AMD EPYC).", "r²SCAN+rVV10 single point on a slab in our DFT code, with a search for lower electronic states, 3 runs (96 to 98 atoms): 133 to 429 s each on 16 vCPUs (AMD EPYC, Intel Xeon).", "optB88-vdW single point on a slab in our DFT code, with a search for lower electronic states, 3 runs (96 to 98 atoms): 44 to 79 s each on 16 vCPUs (AMD EPYC, Intel Xeon).", "RPBE single point on a slab in our DFT code, with a search for lower electronic states, 3 runs (96 to 98 atoms): 32 to 53 s each on 16 vCPUs (AMD EPYC, Intel Xeon).", "rev-vdW-DF2 force constants of an adsorbate by finite differences in our DFT code (98 atoms): 249 s on 16 vCPUs (Intel Xeon)."]}